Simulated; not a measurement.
{"material": "V(110) on TiSi-ended Ti₅Si₃(0001) (Mn₅Si₃ structure)", "family": "metal films on silicides and a germanide", "design": {"metal": "V(110)", "substrate": "Ti5Si3(0001):TiSi"}, "interface": "V(110) on TiSi-ended Ti₅Si₃(0001) (Mn₅Si₃ structure)", "metal_structure": "bcc", "model": "A clean film on a clean face, at 0 K. It is strained to a common cell with at least six of its atoms to a layer, and never to a smaller one or a multiple of that, even where the two lattices match, so it usually meets the face at many different sites. The work of adhesion is the work to part them, or twice the metal's surface energy if that is less. The contact angle follows from it by the Young–Dupré equation.", "method": "r²SCAN+rVV10 with PAW at 450 eV, in the DFT code. The learned potential PET-MAD searched for the face's reconstruction and the film's placing, and DFT relaxed the lowest that it found, with the ceramic's lower half held and the film's outer layers rigid. There is no dipole correction. Each material's crystal and surface energy, and an insulator's band edges, were calculated once beforehand, and aren't among this design's timed runs.", "check_against_measurements": {"summary": "No measurement of wetting was found for these crystals, so the values are unchecked. On insulating oxides and halides, the same method's changes were 0.73 J/m² off, against 0.84 for predicting none.", "properties": {}}, "warnings": ["This face's ending names its highest atoms, or an ionic crystal's highest cation, which needn't make up its whole outer plane."], "work_of_adhesion_J_per_m2": 4.44, "work_to_part_J_per_m2": 4.44, "work_to_part_before_sides_relax_J_per_m2": 5.02, "work_to_part_by_PET_MAD_J_per_m2": 4.09, "given_back_as_sides_relax_J_per_m2": {"film": 0.32, "ceramic": 0.25}, "contact_angle_degrees": 59, "metal_surface_energy_J_per_m2": 2.92, "ceramic_surface_energy_mean_of_both_faces_J_per_m2": 2.35, "first_layer_above_highest_ceramic_atom_angstrom": 1.84, "first_layer_to_nearest_ceramic_atom": {"V–Ti": {"least_angstrom": 2.57, "mean_angstrom": 2.73, "film_atoms": 15, "film_atoms_near_the_least": 15, "near_means_within_angstrom": 0.35}, "V–Si": {"least_angstrom": 2.41, "mean_angstrom": 2.53, "film_atoms": 15, "film_atoms_near_the_least": 14, "near_means_within_angstrom": 0.35}}, "in_the_top_angstrom_of_a_cell_of_the_bare_face": "3 Si and 3 Ti", "area_angstrom2": 95.7, "film_principal_strains": [0.0196, -0.001], "angle_as_laid_between_film_shortest_in_plane_bond_and_face_shortest_repeat_degrees": 19.1, "k_mesh": [4, 2, 1], "crystals": ["Ti₅Si₃ is indexed in P63/mcm, with a = 7.432 Å, c = 5.100 Å, as DFT relaxed it. It started from the Crystallography Open Database's entry 1541130, which PET-MAD relaxed first."], "structure_relaxed_by_PET_MAD": {"cell_angstrom": [[-3.716, -6.436, 0.0], [11.148, -6.436, 0.0], [0.0, 0.0, 28.309]], "elements": ["Ti", "Ti", "Ti", "Ti", "Ti", "Ti", "Si", "Si", "Si", "Si", "Si", "Si", "Ti", "Ti", "Ti", "Ti", "Ti", "Ti", "Ti", "Ti", "Ti", "Ti", "Si", "Si", "Si", "Si", "Si", "Si", "Ti", "Ti", "Ti", "Ti", "Ti", "Ti", "Ti", "Ti", "Ti", "Ti", "Si", "Si", "Si", "Si", "Si", "Si", "Ti", "Ti", "Ti", "Ti", "Ti", "Ti", "Ti", "Ti", "Ti", "Ti", "Si", "Si", "Si", "Si", "Si", "Si", "Ti", "Ti", "Ti", "Ti", "V", "V", "V", "V", "V", "V", "V", "V", "V", "V", "V", "V", "V", "V", "V", "V", "V", "V", "V", "V", "V", "V", "V", "V", "V", "V", "V", "V", "V", "V", "V", "V", "V", "V", "V", "V", "V", "V", "V", "V", "V", "V", "V", "V", "V", "V", "V", "V", "V", "V", "V", "V", "V", "V", "V", "V", "V", "V", "V", "V"], "positions_angstrom": [[5.508, -6.51, 14.282], [-1.973, -6.198, 14.223], [6.605, -11.148, 14.332], [2.91, -5.221, 14.23], [-0.858, -1.199, 14.184], [2.704, -8.117, 14.229], [8.191, -6.259, 14.58], [0.64, -6.61, 14.476], [5.035, -9.018, 14.377], [1.377, -2.223, 14.586], [-1.95, -3.62, 14.535], [5.216, -4.017, 14.393], [7.435, -8.487, 13.453], [-0.12, -8.752, 13.352], [7.405, -4.315, 13.127], [0.228, -4.223, 13.42], [9.284, -6.378, 11.877], [1.829, -6.483, 11.887], [4.582, -8.011, 11.875], [0.969, -1.618, 11.886], [-2.785, -4.782, 11.909], [4.657, -4.868, 11.846], [6.642, -6.467, 11.846], [-0.768, -6.426, 11.928], [5.968, -10.268, 11.898], [2.27, -3.961, 11.836], [-1.44, -2.506, 11.972], [2.199, -9.01, 11.828], [7.439, -4.298, 10.575], [-0.013, -4.276, 10.64], [7.463, -8.585, 10.631], [3.686, -2.143, 10.612], [5.573, -6.436, 9.332], [-1.859, -6.436, 9.332], [6.503, -11.264, 9.332], [2.787, -4.828, 9.332], [-0.929, -1.608, 9.332], [2.787, -8.044, 9.332], [8.233, -6.436, 9.332], [0.801, -6.436, 9.332], [5.173, -8.96, 9.332], [1.457, -2.524, 9.332], [-2.259, -3.912, 9.332], [5.173, -3.912, 9.332], [7.432, -8.581, 8.001], [-0.0, -8.581, 8.001], [7.432, -4.291, 8.001], [0.001, -4.291, 8.001], [9.273, -6.436, 6.938], [1.842, -6.436, 6.938], [4.653, -8.059, 6.937], [0.937, -1.623, 6.937], [-2.778, -4.812, 6.937], [4.653, -4.812, 6.937], [6.639, -6.436, 6.653], [-0.793, -6.436, 6.653], [5.971, -10.341, 6.653], [2.255, -3.905, 6.653], [-1.462, -2.532, 6.656], [2.254, -8.968, 6.656], [3.715, -10.726, 5.5], [-0.001, -4.29, 5.5], [7.432, -8.581, 5.5], [0.0, -8.581, 5.5], [7.887, -13.23, 16.465], [8.247, -10.706, 16.644], [5.072, -14.535, 16.361], [10.266, -14.16, 16.367], [10.624, -11.687, 16.326], [7.266, -15.71, 16.395], [12.413, -15.411, 16.386], [13.028, -12.861, 16.586], [9.674, -16.691, 16.386], [14.686, -16.929, 16.003], [15.188, -14.198, 16.468], [11.941, -18.068, 16.518], [5.7, -11.949, 16.612], [17.356, -15.64, 16.503], [14.145, -19.507, 16.593], [6.546, -13.791, 18.562], [7.031, -11.175, 18.646], [7.546, -8.587, 18.586], [8.816, -15.007, 18.558], [9.312, -12.455, 18.57], [9.766, -9.881, 18.586], [11.068, -16.188, 18.517], [11.558, -13.65, 18.567], [12.002, -11.085, 18.529], [13.306, -17.494, 18.509], [13.78, -14.941, 18.519], [14.278, -12.322, 18.613], [15.474, -18.873, 18.557], [15.948, -16.289, 18.509], [16.463, -13.688, 18.576], [7.933, -13.052, 20.704], [8.428, -10.478, 20.704], [5.208, -14.339, 20.704], [10.162, -14.339, 20.704], [10.658, -11.765, 20.704], [7.437, -15.626, 20.704], [12.392, -15.626, 20.704], [12.887, -13.052, 20.704], [9.667, -16.914, 20.704], [14.621, -16.914, 20.704], [15.117, -14.339, 20.704], [11.896, -18.201, 20.704], [5.703, -11.765, 20.704], [17.346, -15.626, 20.704], [14.126, -19.488, 20.704], [6.57, -13.696, 22.809], [7.066, -11.121, 22.809], [7.561, -8.547, 22.809], [8.8, -14.983, 22.809], [9.295, -12.408, 22.809], [9.791, -9.834, 22.809], [11.029, -16.27, 22.809], [11.525, -13.696, 22.809], [12.02, -11.121, 22.809], [13.259, -17.557, 22.809], [13.754, -14.983, 22.809], [14.25, -12.408, 22.809], [15.488, -18.844, 22.809], [15.984, -16.27, 22.809], [16.479, -13.696, 22.809]]}, "structure_relaxed_by_DFT": {"cell_angstrom": [[-3.716, -6.436, 0.0], [11.148, -6.436, 0.0], [0.0, 0.0, 28.309]], "elements": ["Ti", "Ti", "Ti", "Ti", "Ti", "Ti", "Si", "Si", "Si", "Si", "Si", "Si", "Ti", "Ti", "Ti", "Ti", "Ti", "Ti", "Ti", "Ti", "Ti", "Ti", "Si", "Si", "Si", "Si", "Si", "Si", "Ti", "Ti", "Ti", "Ti", "Ti", "Ti", "Ti", "Ti", "Ti", "Ti", "Si", "Si", "Si", "Si", "Si", "Si", "Ti", "Ti", "Ti", "Ti", "Ti", "Ti", "Ti", "Ti", "Ti", "Ti", "Si", "Si", "Si", "Si", "Si", "Si", "Ti", "Ti", "Ti", "Ti", "V", "V", "V", "V", "V", "V", "V", "V", "V", "V", "V", "V", "V", "V", "V", "V", "V", "V", "V", "V", "V", "V", "V", "V", "V", "V", "V", "V", "V", "V", "V", "V", "V", "V", "V", "V", "V", "V", "V", "V", "V", "V", "V", "V", "V", "V", "V", "V", "V", "V", "V", "V", "V", "V", "V", "V", "V", "V", "V", "V"], "positions_angstrom": [[5.519, -6.504, 14.275], [-1.967, -6.189, 14.203], [6.577, -11.144, 14.341], [2.911, -5.219, 14.233], [-0.867, -1.213, 14.177], [2.704, -8.113, 14.21], [8.189, -6.267, 14.572], [0.636, -6.613, 14.447], [5.034, -9.019, 14.351], [1.373, -2.217, 14.568], [-1.949, -3.619, 14.517], [5.211, -4.01, 14.357], [7.429, -8.482, 13.446], [-0.13, -8.742, 13.343], [7.404, -4.321, 13.109], [0.224, -4.214, 13.415], [9.293, -6.374, 11.858], [1.832, -6.479, 11.869], [4.58, -8.012, 11.852], [0.97, -1.62, 11.864], [-2.784, -4.776, 11.893], [4.65, -4.874, 11.83], [6.646, -6.468, 11.838], [-0.768, -6.422, 11.916], [5.968, -10.263, 11.904], [2.268, -3.954, 11.835], [-1.444, -2.505, 11.972], [2.198, -9.013, 11.824], [7.439, -4.298, 10.569], [-0.011, -4.27, 10.638], [7.465, -8.582, 10.63], [3.685, -2.146, 10.612], [5.573, -6.436, 9.332], [-1.859, -6.436, 9.332], [6.503, -11.264, 9.332], [2.787, -4.828, 9.332], [-0.929, -1.608, 9.332], [2.787, -8.044, 9.332], [8.233, -6.436, 9.332], [0.801, -6.436, 9.332], [5.173, -8.96, 9.332], [1.457, -2.524, 9.332], [-2.259, -3.912, 9.332], [5.173, -3.912, 9.332], [7.432, -8.581, 8.001], [-0.0, -8.581, 8.001], [7.432, -4.291, 8.001], [0.001, -4.291, 8.001], [9.273, -6.436, 6.938], [1.842, -6.436, 6.938], [4.653, -8.059, 6.937], [0.937, -1.623, 6.937], [-2.778, -4.812, 6.937], [4.653, -4.812, 6.937], [6.639, -6.436, 6.653], [-0.793, -6.436, 6.653], [5.971, -10.341, 6.653], [2.255, -3.905, 6.653], [-1.462, -2.532, 6.656], [2.254, -8.968, 6.656], [3.715, -10.726, 5.5], [-0.001, -4.29, 5.5], [7.432, -8.581, 5.5], [0.0, -8.581, 5.5], [7.889, -13.226, 16.429], [8.232, -10.707, 16.629], [5.079, -14.534, 16.35], [10.257, -14.155, 16.35], [10.625, -11.682, 16.282], [7.268, -15.713, 16.387], [12.4, -15.394, 16.32], [13.05, -12.863, 16.557], [9.693, -16.702, 16.314], [14.682, -16.924, 15.95], [15.2, -14.209, 16.423], [11.979, -18.051, 16.496], [5.682, -11.938, 16.615], [17.328, -15.651, 16.493], [14.151, -19.507, 16.586], [6.566, -13.802, 18.501], [7.032, -11.18, 18.584], [7.554, -8.592, 18.516], [8.828, -15.025, 18.513], [9.298, -12.47, 18.501], [9.758, -9.901, 18.533], [11.07, -16.18, 18.43], [11.57, -13.645, 18.504], [12.005, -11.086, 18.454], [13.291, -17.486, 18.451], [13.77, -14.929, 18.45], [14.282, -12.337, 18.546], [15.468, -18.879, 18.506], [15.941, -16.292, 18.445], [16.454, -13.697, 18.503], [7.934, -13.06, 20.555], [8.43, -10.486, 20.555], [5.21, -14.347, 20.555], [10.164, -14.347, 20.555], [10.66, -11.773, 20.555], [7.439, -15.634, 20.555], [12.394, -15.634, 20.555], [12.889, -13.06, 20.555], [9.669, -16.922, 20.555], [14.623, -16.922, 20.555], [15.119, -14.347, 20.555], [11.898, -18.209, 20.555], [5.705, -11.773, 20.555], [17.348, -15.634, 20.555], [14.128, -19.496, 20.555], [6.572, -13.704, 22.659], [7.068, -11.129, 22.659], [7.563, -8.555, 22.659], [8.802, -14.991, 22.659], [9.297, -12.416, 22.659], [9.792, -9.842, 22.659], [11.031, -16.278, 22.659], [11.527, -13.704, 22.659], [12.022, -11.129, 22.659], [13.261, -17.565, 22.659], [13.756, -14.991, 22.659], [14.252, -12.416, 22.659], [15.49, -18.852, 22.659], [15.986, -16.278, 22.659], [16.481, -13.704, 22.659]]}, "run_times": ["search of a film's placings with PET-MAD (124 atoms): 135 s on 16 vCPUs (AMD EPYC).", "r²SCAN+rVV10 relaxation of a slab, 5 runs (60 to 124 atoms): 43 to 410 s each on 16 vCPUs (AMD EPYC)."]}